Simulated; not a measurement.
{"formula": "HgCd7Te8", "space_group": "F-43m", "property": "core-level binding energy in X-ray photoemission", "of": {"line": "Cd 3d5/2"}, "method": {"name": "HSE06 without the valence electrons' spin–orbit coupling, with a core electron taken out of one atom in a supercell of 64 atoms, and the valence electrons relaxed (ΔSCF)", "program": "dft", "known_error": "In our tests without moments, this calculation in HSE06 put 15 measured lines of elements past Ti too low by 0.4 to 2.8 eV, so only differences between one element's crystals should be set against measurements."}, "notes": ["The hole leaves the supercell charged. The DFT code adds 0.19 eV for its periodic images, with the electrons' permittivity of 8.1 that it gives in r²SCAN.", "Counted from the valence band's top, an energy tells as much of that top as of the atom's charge, and a spectrum that is counted from the Fermi level would lie higher.", "If the valence band's top is mainly of the p states of Te, spin–orbit coupling would raise it, and the energy with it, by tenths of an eV.", "The sites of Cd are numbered as the structure lists them, and a value without a site is the mean over its atoms.", "The energies are the calculation's own, with no measured line to set their scale. In the supercell, the DFT code's search for a lower state of the electrons was off. Satellites, vibrations and surfaces are left out.", "The remaining notes are on the crystal's structure and ground state.", "Without spin–orbit coupling, a narrow gap in r²SCAN+rVV10 of a compound of Sb, Te, Hg or Tl can be too wide as well as too narrow.", "With spin–orbit coupling a gap in r²SCAN+rVV10 is usually too narrow, so it needn't be nearer the real one than the gap without."], "caution": "The crystal's structure or ground state is in some doubt; see the notes after the results.", "values": {"binding_energy_from_the_valence_band_top_eV": 402.16, "binding_energy_from_the_valence_band_top_by_site_eV": {"Cd1": 402.18, "Cd2": 402.16}, "counted_from": "the valence band's top"}, "structure": {"cell": {"a": 13.037}, "sites": [["Hg", "4a", 0, 0, 0], ["Cd", "4b", 0.5, 0.5, 0.5], ["Cd", "24g", 0.0003, 0.25, 0.25], ["Te", "16e", 0.375, 0.375, 0.375], ["Te", "16e", 0.8747, 0.8747, 0.8747]], "relaxed_in": "r²SCAN+rVV10", "starting_structure": "an ordered model of a disordered alloy, made by putting other elements into a structure from the Materials Project or the Crystallography Open Database and relaxing it with the learned potential PET-OMat"}, "ground_state": {"method": "r²SCAN+rVV10", "program": "dft", "energy_above_hull_meV_per_atom": 2, "magnetic_order": "none"}, "notes_on_the_results": {"notes": ["The same calculation in plain r²SCAN gives a mean of 404.67 eV. Part of that difference is the core's own, and alike in all of the element's crystals.", "The remaining notes are on the crystal's structure and ground state.", "The ground state's band edges weren't searched for again with spin–orbit coupling, so its gap with that may be too wide."]}, "run_times": {"this_property": ["HSE06 single point (16 atoms, 16 k-points): 32 s on 16 vCPUs (AMD EPYC).", "r²SCAN DFPT permittivity and Born charges with their ground state (16 atoms, 4×4×4 k-mesh, further k-points of its own for the field's response): 59 s on 16 vCPUs (AMD EPYC).", "pydefect, image-charge correction: 2 s on 4 vCPUs (AMD EPYC).", "HSE06 ΔSCF core-level binding energy from a ground state and a spin-polarised core-hole run, 2 runs (64 atoms, 4 k-points): 37 to 63 min each on 32 vCPUs.", "r²SCAN+rVV10 single point (16 atoms, 16 k-points): 10 s on 4 vCPUs (AMD EPYC).", "r²SCAN single point (16 atoms, 16 k-points): 9 s on 4 vCPUs (AMD EPYC).", "r²SCAN ΔSCF core-level binding energy from a ground state and a spin-polarised core-hole run, 2 runs (64 atoms, 4 k-points): 2.1 to 2.6 min each on 16 vCPUs (AMD EPYC).", "Together these used 55 vCPU-hours."]}}